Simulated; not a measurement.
{"formula": "Ba2InSn3", "space_group": "Cm", "property": "plasma frequency and Fermi velocity", "method": {"name": "r²SCAN", "program": "The DFT code and BoltzTraP2 26.3.1", "known_error": "In our tests on 28 metals, its plasma frequencies missed the measured ones by 13% in the median and were mostly too high, most of all in the magnets Fe and FeSn, at 1.7 and 2.6 times the measured."}, "notes": ["BoltzTraP2 interpolated the bands from 295 irreducible k-points. The sums over the Fermi surface are at 300 K, without spin–orbit coupling. The plasma frequency is Drude's, unscreened. All electrons are taken to have one mean free path λ, which isn't calculated. Correlations that make electrons heavier are left out."], "values": {"plasma_frequency_eV": 2.88, "rms_fermi_velocity_1e5_m_per_s": 5.18, "resistivity_times_mean_free_path_1e-16_ohm_m2": 31.8, "lowest_plasma_frequency_eV": 2.65, "highest_plasma_frequency_eV": 3.01, "resistivity_times_mean_free_path_along_best_axis_1e-16_ohm_m2": 29.5, "resistivity_times_mean_free_path_along_worst_axis_1e-16_ohm_m2": 37.5}, "structure": {"cell": {"a": 13.691, "b": 4.765, "c": 8.256, "beta": 127.16}, "sites": [["Ba", "2a", 0, 0, 0], ["Ba", "2a", 0.4965, 0, 0.4974], ["In", "2a", 0.203, 0, 0.5353], ["Sn", "2a", 0.2948, 0, 0.9591], ["Sn", "2a", 0.7028, 0, 0.0379], ["Sn", "2a", 0.7894, 0, 0.4592]], "relaxed_in": "r²SCAN", "starting_structure": "a calculated one from the Alexandria database"}, "ground_state": {"method": "r²SCAN", "program": "dft", "energy_above_hull_meV_per_atom": 25, "magnetic_order": "none"}, "notes_on_the_results": {"notes": ["The plasma frequency is 3.01 eV at 9° from the normal to the bc plane, 2.97 along b and 2.65 at 9° from c, with a root mean square of 2.88. On their own k-mesh, these sums have 0.42 states per eV and atom at the Fermi level.", "The resistivity times λ is 29.5 × 10⁻¹⁶ Ω m² at 12° from the normal to the bc plane, 29.7 along b and 37.5 at 12° from c, with a harmonic mean of 31.8."]}, "run_times": {"this_property": ["r²SCAN single point with band energies, 3 runs (6 atoms, 240 k-points): from 10 s (bands at 106 k-points) to 17 s (bands at 320 k-points) on 16 vCPUs (AMD EPYC), summing to 43 s.", "BoltzTraP2, band interpolation and Boltzmann transport, 2 runs (6 atoms, 4 bands): 4 s (106 irreducible k-points) and 4 s (295 irreducible k-points) on 4 vCPUs (AMD EPYC).", "Together these used 12 vCPU-minutes."]}}